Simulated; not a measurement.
{"formula": "Ti2SnC", "space_group": "P6_3/mmc", "property": "relaxed structure and ground state", "method": {"name": "AM05", "program": "VASP 6.6.1", "in_general": "The crystal is relaxed with density functional theory in VASP, a plane-wave PAW code, using AM05, a GGA functional, with spin. DFT starts from a learned potential's guess (PET-MAD or PET-OMat) where that lies near the starting structure, and from the starting structure too where the guess goes far. A few collinear magnetic orders are tried wherever a moment survives, and the relaxation keeps the starting symmetry unless such an order lowers it. All this is at 0 K, for perfectly ordered crystals, without zero-point energy, spin–orbit coupling, a Hubbard U or long-range dispersion forces. VASP gives the energies, forces and stresses, and our own optimiser moves the atoms and the cell, with the stress corrected for the finite cutoff."}, "structure": {"cell": {"a": 3.134, "c": 13.635}, "sites": [["Ti", "4f", "1/3", "2/3", 0.581], ["Sn", "2c", "1/3", "2/3", 0.25], ["C", "2a", 0, 0, 0]], "relaxed_in": "AM05", "starting_structure": "a calculated one from the Materials Project", "before_relaxation": {"space_group": "P6_3/mmc", "cell": {"a": 3.17, "c": 13.695}, "sites": [["Ti", "4f", "1/3", "2/3", 0.5813], ["Sn", "2c", "1/3", "2/3", 0.25], ["C", "2a", 0, 0, 0]]}}, "values": {"volume_Å3_per_atom": 14.5, "density_g_per_cm3": 6.48, "band_gap_eV": 0.0, "magnetic_order": "none"}, "notes_on_the_results": {"notes": ["Relaxed Ti₂SnC: space group P6_3/mmc, 8 atoms in the primitive cell, 14.50 Å³ per atom, 6.48 g/cm³", "Neighbours: Ti has 3 C at 2.12 Å, 9 Ti (3 at 2.86 and 6 at 3.13 Å) and 3 Sn at 2.93 Å. Sn has 6 Ti at 2.93 Å and 6 Sn at 3.13 Å [anticuboctahedron]. C has 6 Ti at 2.12 Å [CTi₆ octahedron, angles 85 to 95°].", "Elemental C couldn't be calculated in AM05, so there is no formation energy.", "Magnetism: no moments. No lower state came from starting with parallel spins.", "Band gap (AM05): none, so it is a metal. The density of states at the Fermi level, averaged over about 0.1 eV, is 0.42 per eV per atom."]}, "run_times": {"this_calculation": ["VASP, AM05 single point, 4 runs (8 atoms): from 33 s (300 k-points, light settings) to 73 s (507 k-points) on 16 vCPUs, summing to 3.6 min.", "The learned potential PET-OMat, finite-difference Hessian to precondition DFT's relaxation, 2 runs (8 atoms): 9 to 14 s each on 4 vCPUs (AMD EPYC).", "VASP, AM05 relaxation, 2 runs (8 atoms, 3 steps): 1.7 min (300 k-points) and 2.4 min (507 k-points) on 16 vCPUs (Intel Xeon).", "VASP, AM05 single point with band energies (8 atoms, 507 k-points, bands at 114 k-points): 2.7 min on 16 vCPUs (AMD EPYC).", "Together these used 2.8 vCPU-hours."]}}